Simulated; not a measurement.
{"subject": "A step of wet etching: the Si–O bond of Si(CH₃)₂(OH)–OSi(OH)₃, attacked in water by H₃PO₄, with 3 further water molecules", "context": "The cluster is a free molecule that stands for one site of a low-k organosilicate, with no lattice to hold it. The etchant is met in hot phosphoric acid. Clusters and etchants are crossed systematically, so this needn't be a workable etch, and one step's rate isn't a film's etch rate.", "cluster_smiles": "C[Si:1](C)(O)[O:2][Si](O)(O)O", "etchant_smiles": "[OH:3]P(O)(O)=O", "numbered_atoms": "1 is the centre, 2 leaves it, and 3 or an atom like it attacks. Protons on N, O, S and halogens are free to move, so the names are of the starting forms.", "total_charge": 0, "method": {"search": "A learned potential (OrbMol-v2), with a correction for the solvent that we fitted to DFT, searched at random for the complexes, intermediates and saddles, with protons passing directly or by way of the other molecules. It kept only paths on which the named etchant breaks the named bond, though a water may bind the centre too, and which leave the cluster's other bonds whole. So an attack by another of the molecules, on another bond or on a capping group may be faster. Most of that search ran on a quicker network that we taught to copy the potential, which then refined the lowest. All structures are closed shells, so no path by way of radicals, or of the solid's own electrons and holes, was searched.", "structures_and_vibrations": "B3LYP-D4 in PySCF, in a C-PCM continuum of water with SMD's radii (but at least 2 Å for metals), then converged the lowest candidates, followed each saddle downhill to both its ends by relaxations in short steps, and gave the vibrations, by differences of its forces. Its basis is def2-SVP on H to F, and def2-TZVP on heavier atoms without the main groups' f functions, with diffuse functions on N, chalcogens and halogens. Every structure, vibration and energy here is from DFT or beyond. ", "energies": "Final energies are single points by PySCF, in the def2-TZVPD basis with density fitting, in SMD's continuum of water at 25 °C, with SMD18's radii for Br and I and at least 2 Å for each metal. Elements past Kr have def2's scalar-relativistic core potentials, and there is no other relativity, no spin–orbit coupling and no counterpoise correction. The second continuum is C-PCM, with 1.2 times the van der Waals radii (1.32 Å for H, and at least 2.4 Å for metals) and no surface tensions. The values in a vacuum are on the same structures. There most ions with two or more negative charges don't bind their last electrons, which only the basis holds in. CCSD(T) is a composite estimate of its basis limit in a vacuum, with ωB97M-V's solvation energy added: Hartree–Fock in quadruple zeta, MP2's correlation extrapolated from triple and quadruple zeta (both by PySCF), and Psi4's DLPNO-CCSD(T) less its local MP2 in triple zeta, with its normal cut-offs, but for a tight one on pairs and looser ones on triples. The bases are jun-cc-pV(n+d)Z for H, B to F and Al to Cl, cc-pwCVnZ for the d block, and aug-cc-pwCVnZ less its highest diffuse shell for the heavier p block, with core potentials from Cu on. The d block's outer cores and the heavier p block's d shells are correlated, and other cores are frozen. On 14 small reactions of ours, the local approximation was 0.014 eV (0.6% of their mean size) from canonical CCSD(T) on average, and at most 0.04 eV (3%), and bound every complex a little too weakly.", "charges_and_bond_orders": "Charges, Wiberg's bond orders (both in intrinsic atomic orbitals) and frontier levels are ωB97M-V's in SMD. Atoms are numbered by their lines in that point's own structure, and angles are in degrees.", "free_energies": "A free energy adds to each method's energy the zero-point and thermal terms of a rigid rotor and harmonic oscillator, with Grimme's free-rotor entropy for soft modes, at 1 mol/L. Each state is the lowest arrangement that was found for it, with no symmetry number or entropy of conformers, so values are for one bond. Changes of conformer and of hydrogen bonds, the moves of protons away from an intermediate's centre or within the reactants' and products' complexes, and a metal's uptake of water are all taken to be fast.", "barriers_and_rates": "The barrier is the largest rise in free energy along the path, from the separate reactants, their complex, or any intermediate that is reached before that rise's top. B3LYP-D4, with estimated thermal terms, judges which minima off the path are so reached. But where such a minimum seemed deep enough to raise the barrier, and its way in lay within about 30 kJ/mol of that top, ωB97M-V at 25 °C settles it for all methods. Every method's barrier is along the path that is lowest by ωB97M-V, which needn't be its own lowest. Rates are Eyring's, with no tunnelling or recrossing. The continuum is that of pure water at 25 °C at every temperature, which is a rough stand-in for a hot or concentrated bath, and its own entropy is counted in the energy. Bringing molecules together costs a gas's entropy here, so a barrier from the separate reactants probably grows too fast with temperature, by roughly 15 kJ/mol in 100 K, and these rates give no reliable activation energy."}, "known_errors": "These calculations missed their check against measurements, in every method. On 31 measured rates of molecules in water, ωB97M-V's barriers are 13 kJ/mol (17%) off on average, which is over a hundredfold in rate. It orders 49 of 53 clearly different pairs of molecules' rates rightly, but its differences are about as far off as the measured ones are large. Against 19 etch rates of Si, Ge and their compounds, each taken as one site's barrier, it's 27 kJ/mol (30%) off, and orders only 16 of 21 clear pairs rightly, so it doesn't predict selectivities. Its 22 activation energies are 30 kJ/mol (51%) too low on average. No molecule tested an oxidation, fluoride's attack on Si, or any bond of Si or Ge but Si–O, and nothing tested HfO₂, ZrO₂, a low-k film or any III–V compound but AlN. For Si–O bonds, ωB97M-V's barriers are 13 kJ/mol (19%) too high on average for four methylsiloxanes with H₃O⁺ and OH⁻, but 30 (30%) too low against six etch rates of silica. In our own tests, three new searches in place of the one, with an earlier and less thorough way of following them up, moved 102 barriers by 4 kJ/mol (6%) on average, 13 of them by over 10, and by at most 26. Converging and vibrating the structures again in a triple-zeta basis on every atom moved 21 smaller cases' barriers by 1.2 kJ/mol (1.4%) on average, and by at most 4. The forces leave out the grid's response. Adding it, on a finer grid, moved 34 structures' free energies by 0.3 kJ/mol on average (0.4% of a typical barrier), and by at most 3.", "separate_reactants": {"about": "The zero of every level is the cluster alone at 1 mol/L, and the etchant together with its waters at 1 mol/L, each in the continuum.", "cluster": {"centre": "Si2", "centre's_charge": 1.74, "centre's_neighbours": [{"atoms": "Si2–O5", "group": "O(Si), which leaves", "length_ang": 1.662, "bond_order": 0.69, "charge": -1.02, "hydrogen_bonds_accepted": 0}, {"atoms": "Si2–C1", "group": "CH₃", "length_ang": 1.854, "bond_order": 0.81, "charge": -0.94, "angle_from_the_leaving_atom": 108}, {"atoms": "Si2–C3", "group": "CH₃", "length_ang": 1.847, "bond_order": 0.83, "charge": -0.92, "angle_from_the_leaving_atom": 108}, {"atoms": "Si2–O4", "group": "OH", "length_ang": 1.663, "bond_order": 0.75, "charge": -0.91, "hydrogen_bonds_accepted": 0, "angle_from_the_leaving_atom": 109}], "highest_filled_eV": -10.476, "lowest_empty_eV": 0.601}, "etchant_with_its_waters": {"molecules": "H₃PO₄ + 3 H₂O", "highest_filled_eV": -11.023, "imaginary_modes_counted_as_real_per_cm": ["14i"]}}, "mechanism": "direct: no adduct of the new group was found to lie on the path", "lowest_path_found": [{"point": "the reactants' complex", "molecules": "Si₂C₂H₁₀O₅ + H₃PO₄ + 3 H₂O", "free_energy_at_25_C_kJ_per_mol": {"ωB97M-V": 6.7, "PBE0-D3(BJ)": -3.8, "r²SCAN-D4": -5.1, "LC-ωPBE-D3(BJ)": 5.9, "ωB97M-V in C-PCM": 1.0}, "energy_without_thermal_terms_by_ωB97M-V_kJ_per_mol": -67.4, "centre": "Si2", "centre's_charge": 1.73, "centre's_neighbours": [{"atoms": "Si2–O5", "group": "O(Si), which leaves", "length_ang": 1.66, "bond_order": 0.7, "charge": -1.01, "hydrogen_bonds_accepted": 0}, {"atoms": "Si2–C1", "group": "CH₃", "length_ang": 1.851, "bond_order": 0.82, "charge": -0.92, "angle_from_the_leaving_atom": 108}, {"atoms": "Si2–C3", "group": "CH₃", "length_ang": 1.85, "bond_order": 0.83, "charge": -0.92, "angle_from_the_leaving_atom": 109}, {"atoms": "Si2–O4", "group": "OH", "length_ang": 1.664, "bond_order": 0.74, "charge": -0.89, "hydrogen_bonds_accepted": 1, "angle_from_the_leaving_atom": 108}], "imaginary_modes_counted_as_real_per_cm": ["166i"]}, {"point": "saddle 1", "what": "Between the two ends of its descents, Si2–O14 forms, Si2–O5 breaks, H31 moves from O15 to O16 and H34 moves from O16 to O5.", "unstable_mode_per_cm": "515i", "that_mode_mostly_changes": ["O5–H34", "O16–H34"], "free_energy_at_25_C_kJ_per_mol": {"ωB97M-V": 94.6, "PBE0-D3(BJ)": 93.4, "r²SCAN-D4": 89.8, "LC-ωPBE-D3(BJ)": 93.8, "ωB97M-V in C-PCM": 95.6}, "energy_without_thermal_terms_by_ωB97M-V_kJ_per_mol": 32.3, "centre": "Si2", "centre's_charge": 1.66, "centre's_neighbours": [{"atoms": "Si2–O5", "group": "O(Si), which leaves", "length_ang": 1.91, "bond_order": 0.4, "charge": -0.94, "hydrogen_bonds_accepted": 1}, {"atoms": "Si2–C1", "group": "CH₃", "length_ang": 1.869, "bond_order": 0.82, "charge": -0.9, "angle_from_the_leaving_atom": 93}, {"atoms": "Si2–C3", "group": "CH₃", "length_ang": 1.87, "bond_order": 0.81, "charge": -0.9, "angle_from_the_leaving_atom": 92}, {"atoms": "Si2–O4", "group": "OH", "length_ang": 1.686, "bond_order": 0.71, "charge": -0.88, "hydrogen_bonds_accepted": 1, "angle_from_the_leaving_atom": 87}, {"atoms": "Si2–O14", "group": "O(P)", "length_ang": 1.945, "bond_order": 0.39, "charge": -0.99, "hydrogen_bonds_accepted": 0, "angle_from_the_leaving_atom": 173}], "other_changing_bonds": [{"atoms": "O5–H34", "length_ang": 1.247, "bond_order": 0.37}, {"atoms": "O15–H31", "length_ang": 1.539, "bond_order": 0.19}, {"atoms": "O16–H31", "length_ang": 1.027, "bond_order": 0.65}, {"atoms": "O16–H34", "length_ang": 1.171, "bond_order": 0.46}]}, {"point": "the products' complex", "molecules": "SiC₂H₉PO₅ + SiH₄O₄ + 3 H₂O", "free_energy_at_25_C_kJ_per_mol": {"ωB97M-V": 18.3, "PBE0-D3(BJ)": 10.2, "r²SCAN-D4": 8.1, "LC-ωPBE-D3(BJ)": 19.2, "ωB97M-V in C-PCM": 12.5}, "energy_without_thermal_terms_by_ωB97M-V_kJ_per_mol": -59.5, "centre": "Si2", "centre's_charge": 1.72, "centre's_neighbours": [{"atoms": "Si2–O5", "group": "OH(Si), which leaves", "length_ang": 3.728, "bond_order": 0, "charge": -0.9, "hydrogen_bonds_accepted": 1}, {"atoms": "Si2–C1", "group": "CH₃", "length_ang": 1.843, "bond_order": 0.85, "charge": -0.92}, {"atoms": "Si2–C3", "group": "CH₃", "length_ang": 1.845, "bond_order": 0.84, "charge": -0.92}, {"atoms": "Si2–O4", "group": "OH", "length_ang": 1.654, "bond_order": 0.76, "charge": -0.89, "hydrogen_bonds_accepted": 1}, {"atoms": "Si2–O14", "group": "O(P)", "length_ang": 1.693, "bond_order": 0.63, "charge": -0.96, "hydrogen_bonds_accepted": 0}]}], "barrier": {"at_25_C_kJ_per_mol": {"ωB97M-V": 94.6, "PBE0-D3(BJ)": 97.2, "r²SCAN-D4": 94.9, "LC-ωPBE-D3(BJ)": 93.8, "ωB97M-V in C-PCM": 95.6}, "range_over_the_methods_kJ_per_mol": 3.4, "that_range_as_percent_of_ωB97M-V's_barrier": 4, "by_ωB97M-V_it_runs": "from the separate reactants to saddle 1", "its_parts_by_ωB97M-V_kJ_per_mol": {"energy_in_a_vacuum": -47.4, "the_continuum": 79.7, "zero_point_energy": 2.9, "thermal_enthalpy": -2.4, "minus_T_times_entropy": 61.8}, "the_same_rise_by_the_structures'_B3LYP-D4_kJ_per_mol": 101.0}, "rates": [{"celsius": 25, "barrier_by_ωB97M-V_kJ_per_mol": 94.6, "log10_of_the_rate_per_second_with_1_mol_per_L_of_etchant": {"ωB97M-V": -3.8, "PBE0-D3(BJ)": -4.2, "r²SCAN-D4": -3.8, "LC-ωPBE-D3(BJ)": -3.6, "ωB97M-V in C-PCM": -3.9}, "log10_of_the_dilute_rate_constant_from_the_separate_reactants_by_ωB97M-V_L_per_mol_s": -3.8}, {"celsius": 80, "barrier_by_ωB97M-V_kJ_per_mol": 106.3, "log10_of_the_rate_per_second_with_1_mol_per_L_of_etchant": {"ωB97M-V": -2.9, "PBE0-D3(BJ)": -2.7, "r²SCAN-D4": -2.2, "LC-ωPBE-D3(BJ)": -2.8, "ωB97M-V in C-PCM": -3.0}}, {"celsius": 160, "barrier_by_ωB97M-V_kJ_per_mol": 123.4, "log10_of_the_rate_per_second_with_1_mol_per_L_of_etchant": {"ωB97M-V": -1.9, "PBE0-D3(BJ)": -1.8, "r²SCAN-D4": -1.4, "LC-ωPBE-D3(BJ)": -1.8, "ωB97M-V in C-PCM": -2.1}}], "net_reaction": {"about": "That bond's reaction with the neutral reagent, between separate molecules in the continuum with no explicit water, each at 1 mol/L but for water, which is pure. Against eight measured equilibria, ωB97M-V's net reactions are 28 kJ/mol (109%) too favourable for the four in which HF replaces a borate's OH, and 6 (47%) off on average for the rest.", "smiles": "C[Si](C)(O)O[Si](O)(O)O + O=P(O)(O)O >> C[Si](C)(O)OP(=O)(O)O + O[Si](O)(O)O", "free_energy_at_25_C_kJ_per_mol": {"ωB97M-V": 1.5, "PBE0-D3(BJ)": 0.1, "r²SCAN-D4": 1.4, "LC-ωPBE-D3(BJ)": 1.0, "CCSD(T)": 1.8, "ωB97M-V in C-PCM": 0.8}, "energy_without_thermal_terms_by_ωB97M-V_kJ_per_mol": 0.3}, "other_saddles_or_held_points": {"about": "These are the structures' own B3LYP-D4 energies, with no thermal terms, above the reactants' complex. None is on the paths above.", "list": [{"between": ["the reactants' complex", "an adduct"], "is_a_saddle": true, "energy_kJ_per_mol": 77.5, "changing_bonds_ang": ["Si–O 2.35"]}, {"between": ["the reactants' complex", "a side reaction's product"], "is_a_saddle": true, "energy_kJ_per_mol": 78.6, "changing_bonds_ang": ["Si–O 1.83", "Si–O 2.37"]}, {"between": ["the products' complex", "an adduct"], "is_a_saddle": true, "energy_kJ_per_mol": 115.2, "changing_bonds_ang": ["Si–O 1.95", "O–H 1.55", "O–H 1.02", "O–H 1.22", "O–H 1.20"]}, {"between": ["the reactants' complex", "an adduct"], "is_a_saddle": true, "energy_kJ_per_mol": 123.6, "changing_bonds_ang": ["Si–O 2.01", "O–H 1.10", "O–H 1.37"]}]}, "starts_in_the_search": 9194, "doubts": ["Some of these results are doubtful; see the notes after them."], "series": ["Si–OSi(OH)₃, with OH or CH₃ on the centre, in which what changes is the number of CH₃ groups on the centre", "Si(CH₃)₂(OH)–OSi(OH)₃ with each etchant"], "structures_ang": {"the separate cluster": ["C -1.664 -0.910 -0.909", "Si -0.619 0.606 -0.690", "C -1.565 2.160 -0.373", "O 0.305 0.890 -2.043", "O 0.395 0.354 0.603", "Si 1.507 -0.629 1.241", "O 2.717 0.199 1.962", "O 0.925 -1.511 2.490", "O 2.026 -1.560 -0.007", "H -2.238 -1.118 0.008", "H -1.037 -1.790 -1.127", "H -2.376 -0.781 -1.740", "H -0.884 3.019 -0.255", "H -2.253 2.375 -1.207", "H -2.163 2.066 0.548", "H 0.799 0.147 -2.421", "H 3.251 0.804 1.426", "H 0.165 -2.091 2.334", "H 2.707 -2.229 0.160"], "the reactants' complex": ["C -2.273 -0.466 2.457", "Si -2.051 0.628 0.980", "C -3.499 1.722 0.625", "O -1.796 -0.270 -0.398", "O -0.707 1.568 1.235", "Si 0.650 2.209 0.621", "O 1.172 3.460 1.535", "O 1.847 1.086 0.660", "O 0.453 2.742 -0.906", "O 2.179 -2.677 -2.326", "P 1.376 -1.448 -1.798", "O 2.451 -0.356 -1.438", "O 0.631 -0.995 -3.100", "O 0.464 -1.734 -0.647", "O 3.711 -3.819 -0.578", "O -0.920 1.031 -2.577", "O 1.517 -1.236 1.844", "H -2.364 0.135 3.377", "H -1.418 -1.151 2.577", "H -3.186 -1.074 2.351", "H -4.404 1.125 0.432", "H -3.702 2.386 1.481", "H -3.305 2.351 -0.259", "H -1.003 -0.865 -0.435", "H 0.623 4.256 1.597", "H 1.733 0.291 1.263", "H -0.020 2.176 -1.562", "H 2.785 -3.126 -1.640", "H 4.566 -3.363 -0.508", "H 0.024 -0.191 -2.981", "H 2.227 0.247 -0.661", "H 3.317 -3.741 0.307", "H -1.547 1.363 -3.238", "H -1.454 0.597 -1.861", "H 1.074 -1.556 1.023", "H 0.851 -1.307 2.545"], "saddle 1": ["C -1.423 -0.500 0.743", "Si 0.323 0.168 0.700", "C 1.463 -0.048 -0.765", "O 0.921 0.931 2.080", "O -0.248 1.892 0.107", "Si -0.429 3.304 0.910", "O -1.798 3.165 1.800", "O 0.897 3.621 1.815", "O -0.662 4.550 -0.126", "O 1.049 -3.816 2.443", "P 1.173 -2.930 1.118", "O 2.712 -3.014 0.683", "O 0.266 -3.536 0.108", "O 0.984 -1.477 1.501", "O -2.024 -0.572 -2.705", "O -1.170 1.776 -2.125", "O -0.411 -2.718 -2.394", "H -2.150 0.162 0.254", "H -1.723 -0.623 1.797", "H -1.473 -1.492 0.274", "H 1.319 0.713 -1.543", "H 1.335 -1.040 -1.222", "H 2.505 0.015 -0.411", "H 1.328 0.320 2.711", "H -2.042 3.890 2.394", "H 1.245 2.778 2.180", "H 0.087 4.853 -0.661", "H 1.588 -3.506 3.191", "H 2.988 -3.890 0.362", "H 0.422 -2.553 -2.862", "H -1.485 0.822 -2.341", "H -1.414 -1.341 -2.536", "H -0.476 1.999 -2.767", "H -0.716 1.833 -1.047", "H -0.139 -2.971 -1.476", "H -2.823 -0.763 -2.191"], "the products' complex": ["C -2.663 1.590 0.110", "Si -2.143 0.025 -0.715", "C -3.496 -0.992 -1.448", "O -0.988 0.412 -1.834", "O 1.320 1.402 -0.795", "Si 2.568 0.348 -0.995", "O 3.715 0.746 0.088", "O 3.200 0.391 -2.501", "O 2.036 -1.196 -0.855", "O 0.831 -1.455 1.538", "P -0.590 -1.055 1.743", "O -0.789 0.290 2.495", "O -1.302 -2.154 2.626", "O -1.388 -0.994 0.407", "O 2.776 0.231 2.579", "O 0.833 2.106 1.845", "O 0.170 -1.773 -2.846", "H -1.793 2.156 0.474", "H -3.326 1.381 0.964", "H -3.212 2.220 -0.608", "H -4.031 -0.417 -2.221", "H -3.092 -1.906 -1.912", "H -4.222 -1.289 -0.673", "H -0.615 -0.354 -2.353", "H 3.491 0.608 1.044", "H 3.527 1.231 -2.855", "H 1.567 -1.399 -0.003", "H 0.455 1.140 -1.204", "H -0.151 1.073 2.217", "H -2.251 -2.017 2.796", "H 3.329 -0.094 3.305", "H 2.128 -0.482 2.377", "H 1.632 1.714 2.259", "H 0.979 1.968 0.878", "H 0.585 -1.741 -3.721", "H 0.913 -1.713 -2.203"]}, "notes_on_the_results": {"doubts": ["For the reactants' complex: a further imaginary mode of 166i cm⁻¹ remained, though it was pushed along that mode and relaxed again."]}, "run_times": ["search by a learned potential (OrbMol-v2) plus a model of solvation (36 atoms): 1,010 s on 32 vCPUs (Intel Xeon).", "convergence of saddles, with the descents to their ends, by B3LYP-D4 in C-PCM water, in PySCF, 10 runs (36 atoms): 129 to 2,881 s each on 16 vCPUs (AMD EPYC, Intel Xeon).", "relaxation of the lowest candidates by B3LYP-D4 in C-PCM water, in PySCF, 3 runs (36 atoms): 666 to 880 s each on 16 vCPUs (AMD EPYC).", "vibrations by B3LYP-D4 in C-PCM water, in PySCF, 6 runs (36 atoms): 806 to 1,180 s each on 32 vCPUs (AMD EPYC, Intel Xeon).", "search by a learned potential (OrbMol-v2) plus a model of solvation, 3 runs (17 to 19 atoms): 205 to 428 s each on 16 vCPUs (AMD EPYC, Intel Xeon).", "relaxation of the lowest candidates by B3LYP-D4 in C-PCM water, in PySCF, 2 runs (18 to 19 atoms): 246 to 268 s each on 8 vCPUs (AMD EPYC).", "vibrations by B3LYP-D4 in C-PCM water, in PySCF, 3 runs (17 to 19 atoms): 212 to 309 s each on 16 vCPUs (AMD EPYC, Intel Xeon).", "relaxation of the lowest candidates by B3LYP-D4 in C-PCM water, in PySCF, 3 runs (8 to 17 atoms): 57 to 276 s each on 4 vCPUs (AMD EPYC).", "search by a learned potential (OrbMol-v2) plus a model of solvation, 2 runs (8 to 9 atoms): 161 to 208 s each on 4 vCPUs (AMD EPYC).", "vibrations by B3LYP-D4 in C-PCM water, in PySCF, 2 runs (8 to 9 atoms): 62 to 79 s each on 4 vCPUs (AMD EPYC).", "def2-TZVPD single points in PySCF, in four functionals in SMD water, and in ωB97M-V also in C-PCM and a vacuum, 3 runs (36 atoms): 1,296 to 1,585 s each on 8 vCPUs (AMD EPYC).", "def2-TZVPD single points in PySCF, in four functionals in SMD water, and in ωB97M-V also in C-PCM and a vacuum, 5 runs (8 to 19 atoms): 118 to 673 s each on 4 vCPUs (AMD EPYC, Intel Xeon)."]}